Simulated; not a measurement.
{"material": "amorphous Ti₀.₈Ta₀.₂O₂.₁ on GaN", "family": "amorphous insulators on GaN and silicon carbide", "design": {"channel": "GaN", "host": "Ti", "guest": "Ta", "share": 0.2, "nitrogen": 0}, "what": "one cell of amorphous Ti₀.₈Ta₀.₂O₂.₁", "formula": "Ta6Ti24O63", "method": "Quenched from the melt with the learned potential PET-MAD, which also gave the vibrations, and relaxed with its cell in r²SCAN (our DFT code). The gap with vibrations is from one snapshot, so its difference from the gap at rest is noisy. A gap is at Γ. It passes over one filled level for every 20 anions, and up to as many empty ones that are spread over fewer than ten atoms. The number of empty levels that are passed over is 1 in r²SCAN, 0 in HSE06, and in dielectric-dependent PBE0 0 at rest and 2 in the snapshot. So those four gaps may not all end on the same level. With no empty level passed over in each, and the same filled ones, the gaps would be 3.38, 4.58, 5.25 and 5.06 eV. Our DFT code is version 0.2.0, and VASP is version 6.6.1, in our patched build r10. PET-MAD gives forces in two ways, as the gradient of its energy and by a quicker direct prediction, which needn't agree with it. This cell was quenched with the gradient, and the glasses in the method's own check against measurements with the direct forces. The optical permittivity is from r²SCAN in VASP.", "check_against_measurements": {"summary": "Barriers for holes were compared with 18 photoemission values from three groups, mostly of simple oxides on GaN. A change of insulator within one group's values was 0.63 eV off, against 1.03 eV for predicting no change, but among the metal oxides alone it was hardly better than predicting no change. Barriers for electrons failed the same check (1.6 eV off, no better than no change), and oxynitrides, the interface's own dipole and the other properties are unchecked.", "properties": {"barrier for holes": {"bar": "missed, with an error in a change of 0.63 eV, where 0.5 was allowed and predicting no change gives 1.03", "least_change_taken_as_resolved": "0.65 eV"}}, "failed": {"barrier for electrons": "an error in a change of 1.63 eV, against a bar of 0.50 and 1.60 for predicting no change"}}, "known_limit": "Against 12 measured cases on GaN and SiC, ten of this method's conduction edges were within about 0.8 eV, as often high as low. MgO's was about 3 eV too low, and that of an oxide of Al and Ti 1.5 eV too high. So a change in the barrier for electrons between insulators was no better than predicting none.", "caveats": ["By our own rule, a cell is partly crystallised if its cations' strongest Bragg peak is over half a perfect crystal's. Glassy ones have 0.15 to 0.4 of it, and some lie between.", "The hybrid's gaps of these glasses can miss those of real films by about 2 eV either way. Silica's is 9.9 eV against a measured 8.9 (Afanas'ev and Stesmans, 2000), and MgO's barriers on GaN are 2.3 eV for holes and 0.1 for electrons, against a measured 1.2 and 2.8 (Supardan and colleagues, 2019)."], "quench_ps": 14.1, "partly_crystallised": false, "density_g_cm3": 3.861, "optical_permittivity_zz": 4.171, "gap_ev": {"r2scan": 3.505, "hse06": 4.576, "dielectric_dependent_pbe0": 5.246, "dielectric_dependent_pbe0_with_vibrations": 5.178}, "cations": {"Ta": {"anions_around": 5.5, "median_bond_angstrom": 1.932}, "Ti": {"anions_around": 4.875, "median_bond_angstrom": 1.857}}, "largest_force_left_ev_angstrom": 0.054, "structure_from_learned_potential": {"lattice_angstrom": [[11.176, 0.0, 0.0], [0.0, 11.176, 0.0], [0.0, 0.0, 11.176]], "sites_fractional": [["O", 0.6337, 0.3292, 0.746], ["Ta", 0.4199, 0.1134, 0.4309], ["O", 0.015, 0.5573, 0.8879], ["O", 0.03, 0.4079, 0.677], ["O", 0.473, 0.6354, 0.0852], ["O", 0.3869, 0.7097, 0.6036], ["O", 0.3264, 0.1155, 0.2937], ["O", 0.0964, 0.8276, 0.4902], ["Ti", 0.8757, 0.7348, 0.2356], ["Ti", 0.2668, 0.0498, 0.6692], ["Ti", 0.7651, 0.659, 0.5698], ["Ti", 0.0854, 0.9317, 0.3569], ["O", 0.2942, 0.2518, 0.475], ["O", 0.7227, 0.4045, 0.9869], ["O", 0.7026, 0.1591, 1.0], ["Ti", 0.0542, 0.6886, 0.9727], ["Ti", 0.5913, 0.1787, 0.7136], ["Ta", 0.169, 0.2358, 0.3504], ["O", 0.649, 0.7002, 0.6742], ["O", 0.2086, 0.6857, 0.0181], ["O", 0.6708, 0.1438, 0.5702], ["O", 0.0209, 0.8114, 0.8594], ["O", 0.3173, 0.0583, 0.8268], ["Ta", 0.6095, 0.4069, 0.4348], ["O", 0.1299, 0.9936, 0.0248], ["Ti", 0.518, 0.7937, 0.6556], ["Ti", 0.9813, 0.5505, 0.7299], ["Ti", 0.0088, 0.9616, 0.9342], ["O", 0.8713, 0.2899, 0.8157], ["O", 0.5283, 0.1231, 0.8568], ["O", 0.2642, 0.3544, 0.2543], ["O", 0.536, 0.7612, 0.3168], ["Ti", 0.7768, 0.2913, 0.1023], ["Ti", 0.2038, 0.3396, 0.1099], ["O", 0.2676, 0.4699, 0.6155], ["Ti", 0.7523, 0.4026, 0.8295], ["O", 0.1341, 0.1855, 0.1859], ["O", 0.1309, 0.6672, 0.6998], ["Ti", 0.3428, 0.5941, 0.993], ["O", 0.746, 0.0875, 0.7646], ["O", 0.0469, 0.3481, 0.3741], ["O", 0.5759, 0.8864, 0.5427], ["O", 0.1571, 0.933, 0.6967], ["O", 0.9271, 0.6765, 0.6201], ["Ti", 0.9735, 0.4512, 0.2634], ["O", 0.9045, 0.9145, 0.6427], ["O", 0.3298, 0.9993, 0.5233], ["O", 0.7248, 0.1545, 0.2164], ["O", 0.8038, 0.0386, 0.4382], ["O", 0.0938, 0.0891, 0.4058], ["Ti", 0.0325, 0.2594, 0.7449], ["O", 0.2929, 0.2054, 0.027], ["Ti", 0.574, 0.6382, 0.2135], ["Ti", 0.6927, 0.1532, 0.3827], ["O", 0.4915, 0.4106, 0.5568], ["O", 0.1888, 0.1922, 0.6871], ["O", 0.3674, 0.9805, 0.0561], ["O", 0.715, 0.5203, 0.5072], ["O", 0.9538, 0.871, 0.2904], ["O", 0.7271, 0.6685, 0.1868], ["O", 0.8165, 0.5285, 0.7476], ["Ta", 0.0455, 0.8166, 0.6449], ["Ti", 0.2723, 0.2245, 0.866], ["O", 0.1224, 0.2909, 0.8801], ["O", 0.9467, 0.6088, 0.3069], ["Ti", 0.7228, 0.0116, 0.1097], ["Ta", 0.8283, 0.065, 0.607], ["Ti", 0.6378, 0.8664, 0.3812], ["O", 0.5655, 0.4949, 0.3004], ["Ti", 0.8364, 0.1441, 0.9096], ["O", 0.4454, 0.1668, 0.6203], ["O", 0.7223, 0.9085, 0.2344], ["O", 0.0682, 0.4378, 0.1355], ["Ti", 0.3591, 0.335, 0.6173], ["O", 0.8318, 0.3942, 0.2171], ["O", 0.9069, 0.2367, 0.036], ["Ti", 0.2894, 0.6119, 0.6863], ["O", 0.1962, 0.9299, 0.242], ["O", 0.3605, 0.6044, 0.8301], ["O", 0.9529, 0.7282, 0.0906], ["O", 0.5339, 0.2474, 0.3937], ["O", 0.298, 0.4462, 0.0227], ["Ta", 0.4695, 0.9834, 0.9221], ["O", 0.8607, 0.9914, 0.0097], ["O", 0.475, 0.8685, 0.7996], ["Ti", 0.2416, 0.0496, 0.137], ["O", 0.7453, 0.3037, 0.4156], ["O", 0.5578, 0.0279, 0.3702], ["O", 0.6035, 0.9462, 0.0188], ["O", 0.9879, 0.0863, 0.8351], ["O", 0.37, 0.3229, 0.7822], ["O", 0.7559, 0.7606, 0.4412], ["O", 0.9454, 0.1762, 0.6142]]}, "structure_after_r2scan": {"lattice_angstrom": [[11.329, -0.075, -0.078], [-0.075, 11.22, 0.087], [-0.078, 0.087, 10.972]], "sites_fractional": [["O", 0.6327, 0.3291, 0.7494], ["Ta", 0.4206, 0.1164, 0.433], ["O", 0.0092, 0.5516, 0.8855], ["O", 0.0335, 0.4049, 0.6685], ["O", 0.4737, 0.6487, 0.0835], ["O", 0.3857, 0.7194, 0.5998], ["O", 0.3219, 0.1178, 0.2947], ["O", 0.0961, 0.8276, 0.4913], ["Ti", 0.8822, 0.7326, 0.2295], ["Ti", 0.2574, 0.0427, 0.6719], ["Ti", 0.7608, 0.6511, 0.5843], ["Ti", 0.0821, 0.9317, 0.3568], ["O", 0.2936, 0.253, 0.4781], ["O", 0.7345, 0.4051, 0.9845], ["O", 0.7053, 0.1606, 0.9975], ["Ti", 0.0565, 0.6839, 0.9662], ["Ti", 0.5941, 0.1783, 0.7136], ["Ta", 0.1679, 0.234, 0.3508], ["O", 0.6421, 0.6901, 0.6843], ["O", 0.2104, 0.6855, 0.0083], ["O", 0.676, 0.1508, 0.5703], ["O", 0.0181, 0.8082, 0.8552], ["O", 0.3177, 0.0593, 0.8273], ["Ta", 0.6103, 0.4104, 0.4255], ["O", 0.1244, 0.9938, 0.0257], ["Ti", 0.5185, 0.7911, 0.6643], ["Ti", 0.9854, 0.5457, 0.7232], ["Ti", 0.001, 0.9541, 0.9404], ["O", 0.8718, 0.2863, 0.8114], ["O", 0.5289, 0.119, 0.8563], ["O", 0.265, 0.3542, 0.2552], ["O", 0.5464, 0.7629, 0.3258], ["Ti", 0.7828, 0.2905, 0.1027], ["Ti", 0.2051, 0.3426, 0.1082], ["O", 0.2757, 0.4764, 0.6046], ["Ti", 0.7572, 0.4001, 0.8245], ["O", 0.1313, 0.1879, 0.1843], ["O", 0.1309, 0.6621, 0.699], ["Ti", 0.3455, 0.5986, 0.9906], ["O", 0.7454, 0.0811, 0.7668], ["O", 0.0514, 0.347, 0.376], ["O", 0.5837, 0.8917, 0.5607], ["O", 0.1577, 0.9237, 0.7048], ["O", 0.9277, 0.6754, 0.6191], ["Ti", 0.9811, 0.4522, 0.2625], ["O", 0.9056, 0.9112, 0.6445], ["O", 0.3326, 0.0031, 0.5307], ["O", 0.7257, 0.156, 0.2179], ["O", 0.7866, 0.0271, 0.4407], ["O", 0.0932, 0.087, 0.4093], ["Ti", 0.0304, 0.2568, 0.7393], ["O", 0.289, 0.2063, 0.027], ["Ti", 0.5781, 0.6499, 0.2129], ["Ti", 0.6853, 0.1554, 0.3845], ["O", 0.4964, 0.4185, 0.5501], ["O", 0.1766, 0.1818, 0.6886], ["O", 0.3628, 0.9825, 0.0605], ["O", 0.7138, 0.5233, 0.5001], ["O", 0.9499, 0.8716, 0.2875], ["O", 0.7311, 0.6769, 0.1833], ["O", 0.8187, 0.5243, 0.7332], ["Ta", 0.0412, 0.8123, 0.6477], ["Ti", 0.2652, 0.2227, 0.8623], ["O", 0.1182, 0.2893, 0.8779], ["O", 0.9529, 0.609, 0.3043], ["Ti", 0.7199, 0.0136, 0.1135], ["Ta", 0.8244, 0.0589, 0.6094], ["Ti", 0.6473, 0.8707, 0.3946], ["O", 0.5685, 0.4992, 0.2874], ["Ti", 0.8378, 0.1417, 0.9105], ["O", 0.4555, 0.1786, 0.6147], ["O", 0.7193, 0.9133, 0.2413], ["O", 0.0731, 0.4421, 0.1323], ["Ti", 0.3661, 0.342, 0.6103], ["O", 0.841, 0.3949, 0.2163], ["O", 0.9098, 0.2341, 0.0385], ["Ti", 0.2901, 0.616, 0.6795], ["O", 0.1931, 0.9298, 0.2452], ["O", 0.3646, 0.6035, 0.8246], ["O", 0.9606, 0.7323, 0.0837], ["O", 0.5321, 0.2501, 0.3874], ["O", 0.3019, 0.4504, 0.0232], ["Ta", 0.4657, 0.9823, 0.9259], ["O", 0.8559, 0.9883, 0.0152], ["O", 0.4714, 0.8625, 0.8098], ["Ti", 0.2398, 0.0517, 0.138], ["O", 0.7413, 0.3065, 0.4095], ["O", 0.5523, 0.0289, 0.3771], ["O", 0.5975, 0.9475, 0.0265], ["O", 0.9831, 0.0791, 0.8384], ["O", 0.3611, 0.3219, 0.7784], ["O", 0.7549, 0.7626, 0.4593], ["O", 0.94, 0.1707, 0.6098]]}, "run_times": ["r²SCAN and HSE06 on the channel's crystal in our DFT code (4 atoms): 11 s on 16 vCPUs (Intel Xeon).", "melt and quench of the insulator on the channel with PET-MAD, 10 runs (270 atoms): 839 to 1,873 s each on 16 vCPUs (AMD EPYC, Intel Xeon).", "r²SCAN relaxation of the stack in our DFT code, 10 runs (360 atoms): 321 to 959 s each on 16 vCPUs (AMD EPYC, Intel Xeon).", "melt, quench and vibrations of the glass with PET-MAD, on its energy's gradient, 6 runs (93 atoms): 1,934 to 2,154 s each on 4 vCPUs (Intel Xeon).", "r²SCAN relaxation of the glass in our DFT code, 6 runs (93 atoms): 143 to 444 s each on 16 vCPUs (AMD EPYC, Intel Xeon).", "levels of the glass in our DFT code, once with HSE06 and twice with dielectric-dependent PBE0, 6 runs (93 atoms): 207 to 388 s each on 16 vCPUs (AMD EPYC, Intel Xeon)."]}